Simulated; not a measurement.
{"kind": "a ferroelectric domain wall in a random alloy", "material": "Al₀.₈₃₃Sc₀.₁₆₇N", "phase": "wurtzite (P6₃mc), whose non-polar parent has flat hexagonal layers. That phase is assumed, and needn't be the stable one, nor switch in practice", "condition": "on its own relaxed lattice", "wall": "180° wall on (10-10), the zigzag inversion boundary IDB*", "method": "Plane-wave PAW DFT at 0 K, with no applied field and no zero-point energy, in the DFT code, whose builds are named with the runs below. The main method is r²SCAN+rVV10, on whose forces the structures were relaxed. The periodic cell has 216 sites and two walls, and is 25 Å long. It holds one random arrangement (number 3), with the guests spread evenly over the planes, and its lattice is the single domain's, relaxed in the host's shape. The wall's energy is the mean of four walls, from two cells in which the domains have changed places, so that the alloy's local preference for either domain cancels. One wall was then put at four places, 2.8 Å apart, which climbing elastic bands join, with the wall held flat, so that all the rows of atoms in one plane reverse together. A wall that moves row by row meets lower barriers. The learned potential PET-MAD proposed starts and steps. It relaxed 6 shaken copies of each single domain, 11 of each place of the wall and several starting paths for each band, and DFT tried the lowest. A copy of a single domain in which a row had reversed wasn't counted, though in a rich alloy one can be lower. The values in r²SCAN, PBEsol, LDA and HSE06 are single points on the main method's structures, stretched as each one's lattice of the pure host is, which tend to agree better than separate relaxations would. In a rich alloy the pure host's stretch leaves the other methods under stress. The DFT code's energies are on a shifted 2×2×1 k-mesh, at a cutoff of 540 eV (510 in HSE06). Its search for lower electronic states was on for each of those points, which were closed shells, without spin.", "numerical_checks": "One arrangement in a small cell is only a sample. Along one series of AlScN the wall's energy strayed from a smooth trend by up to about 20%. Barriers hold only for the cell that is named, since in AlN eight lone defects' effects on one changed by 100% of their mean size, on average, in a cell of twice the area.", "series": ["The 180° wall on (10-10), the zigzag inversion boundary IDB*, in AlN alloyed with Sc, in arrangement 3, changing the share of its Al that is replaced", "The 180° wall on (10-10), the zigzag inversion boundary IDB*, in AlN with about 17% of its Al replaced, in arrangement 3, changing the guests"], "lab_check": "No measured barrier or binding energy was found, nor any directly measured wall energy, so those are unchecked. The main method met five of six marks on walls' structure and gap, which were set beforehand. At GaN's (10-10) wall one domain's Ga layers lie 7.5 pm along c from the other's N layers, against a measured 8 ± 1 (7% less), and the wall expands by 4.7 pm, against 0 ± 4, which is the miss (1.7% of the planes' spacing; Labat et al., doi:10.1021/acsnano.5b03857). That plane is lower than (11-20), as is seen. The gap there is unchanged within 0.4%, where luminescence suggests a fall of 0.55% (arXiv:1607.04036). That met its mark only barely, so small changes of a gap shouldn't be trusted. In GaN with 31% Sc, the steps between facing columns are 2% larger for the metals, and 15% smaller for N, than those imaged in a film that its authors modelled at that share (arXiv:2312.08645).", "wall_energy_mJ_per_m2": {"r²SCAN+rVV10": 228, "r²SCAN": 218, "PBEsol": 216, "LDA": 228, "HSE06": 218}, "mean_barrier_of_the_three_steps_in_both_directions_mJ_per_m2": {"r²SCAN+rVV10": 475, "r²SCAN": 475, "PBEsol": 429, "LDA": 451, "HSE06": 468}, "agreement": "The methods agree on the sign of the wall's energy, and span 5% of the largest value. The methods agree on the sign of the mean barrier to one step of the wall, and span 10% of the largest value.", "frame": "The wall lies in the xy plane, with the domain A above it and B below, and a step moves it upwards, so that B grows. From the non-polar parent, A's cations are shifted against its anions towards +x, and B's towards −x, and at a 90° wall both towards +z as well. A row is a line of atoms along x.", "steps": [{"band": 1, "cations_in_the_rows_that_reverse": {"Al": 10, "Sc": 2}, "barrier_upwards_and_downwards_eV": {"r²SCAN+rVV10": [2.89, 3.055], "r²SCAN": [2.9, 3.053], "PBEsol": [2.605, 2.754], "LDA": [2.693, 2.851], "HSE06": [2.844, 3.0]}}, {"band": 2, "cations_in_the_rows_that_reverse": {"Al": 10, "Sc": 2}, "barrier_upwards_and_downwards_eV": {"r²SCAN+rVV10": [2.688, 2.642], "r²SCAN": [2.684, 2.649], "PBEsol": [2.447, 2.395], "LDA": [2.532, 2.473], "HSE06": [2.647, 2.608]}}, {"band": 3, "cations_in_the_rows_that_reverse": {"Al": 10, "Sc": 2}, "barrier_upwards_and_downwards_eV": {"r²SCAN+rVV10": [2.744, 2.959], "r²SCAN": [2.762, 2.964], "PBEsol": [2.503, 2.694], "LDA": [2.587, 2.797], "HSE06": [2.712, 2.911]}}], "in_r²SCAN+rVV10": {"lattice_Å": {"a": 3.18, "c": 5.002}, "shift_between_the_domains_as_a_share_of_the_pure_host's": 0.964, "wall's_area_in_the_cell_Å2": 95.4, "pure_host's_wall_energy_mJ_per_m2": 257, "bonds_and_charges": {"about": "An ion's neighbours are the counter-ions within 1.27 times the mean of its three shortest bonds.", "in_a_single_domain": {"Al": {"ions_by_number_of_neighbours": {"4": 90}, "shortest_mean_longest_bond_Å": [1.85, 1.901, 1.98], "least_and_most_Bader_charge": [2.49, 2.5]}, "N": {"least_and_most_Bader_charge": [-2.5, -1.99]}, "Sc": {"ions_by_number_of_neighbours": {"4": 18}, "shortest_mean_longest_bond_Å": [2.023, 2.059, 2.108], "least_and_most_Bader_charge": [1.87, 1.9]}}, "within_2.9_Å_of_the_walls": {"Al": {"ions_by_number_of_neighbours": {"4": 40}, "shortest_mean_longest_bond_Å": [1.836, 1.895, 2.007], "least_and_most_Bader_charge": [2.49, 2.5]}, "N": {"least_and_most_Bader_charge": [-2.51, -2.17]}, "Sc": {"ions_by_number_of_neighbours": {"4": 8}, "shortest_mean_longest_bond_Å": [2.022, 2.056, 2.126], "least_and_most_Bader_charge": [1.88, 1.91]}}}}, "gap_on_the_k-mesh,_which_misses_Γ,_in_a_single_domain_and_with_the_walls_eV": {"r²SCAN+rVV10": [4.43, 4.35], "HSE06": [5.37, 5.28]}, "structure_in_r²SCAN+rVV10": {"about": "The atoms within 2.9 Å of the plane where the domains were joined, in Å.", "cell": [[10.004, 0.0, 0.0], [0.0, 9.539, 0.0], [-0.115, 1.598, 24.798]], "atoms": ["Al -0.315 6.254 -1.811", "N 2.739 6.351 -1.821", "Al -0.313 0.082 -1.887", "N 2.809 -0.164 -1.950", "Al -0.380 3.201 -1.843", "N 2.857 3.340 -1.806", "Al 4.640 6.361 -1.830", "N 7.809 6.174 -1.888", "Al 4.686 -0.062 -1.874", "N 7.795 0.181 -1.926", "Al 4.707 3.228 -1.866", "N 7.706 3.172 -1.866", "Al 2.151 7.926 -0.994", "N 0.144 7.954 -0.979", "Sc 2.382 1.575 -0.941", "N 0.267 1.632 -1.065", "Al 2.191 4.798 -0.909", "N 0.262 4.724 -0.892", "Sc 7.334 7.964 -0.973", "N 5.209 7.931 -0.950", "Al 7.140 1.631 -0.984", "N 5.162 1.581 -0.959", "Al 7.125 4.709 -0.985", "N 5.218 4.791 -0.976", "Al 0.335 7.946 0.958", "N 2.261 7.981 0.908", "Sc 0.147 1.622 0.963", "N 2.246 1.583 1.086", "Al 0.368 4.778 0.996", "N 2.300 4.769 1.001", "Al 5.280 7.977 0.953", "N 7.167 8.063 1.057", "Al 5.320 1.588 0.963", "N 7.306 1.607 0.913", "Al 5.268 4.745 0.929", "N 7.165 4.633 0.872", "Al 2.811 9.538 1.874", "N -0.324 9.414 1.914", "Al 2.834 3.159 1.875", "N -0.350 3.349 1.948", "Al 2.835 6.401 1.811", "N -0.150 6.362 1.815", "Al 7.793 9.585 1.870", "N 4.706 9.558 1.837", "Al 7.779 3.195 1.849", "N 4.739 3.164 1.852", "Sc 7.780 6.303 1.849", "N 4.757 6.360 1.834"]}, "run_times": ["r²SCAN+rVV10 relaxation of the unit cell, with starts or steps proposed by the learned potential PET-MAD, and its Berry phases (4 atoms): 26 s on 8 vCPUs (AMD EPYC).", "r²SCAN+rVV10 relaxations and elastic bands of a clean wall in the DFT code, with starts or steps proposed by the learned potential PET-MAD (36 atoms): 259 s on 8 vCPUs (AMD EPYC).", "r²SCAN+rVV10 single points, with a search for lower electronic states (36 atoms): 39 s on 8 vCPUs (AMD EPYC).", "r²SCAN+rVV10 relaxations of the alloy's two single domains, in the DFT code, with starts or steps proposed by the learned potential PET-MAD (216 atoms): 299 s on 16 vCPUs (Intel Xeon).", "r²SCAN+rVV10 relaxations of the alloy with the wall at one place, in the DFT code, with starts or steps proposed by the learned potential PET-MAD, 5 runs (216 atoms): 153 to 263 s each on 16 vCPUs (AMD EPYC, Intel Xeon).", "r²SCAN+rVV10 elastic bands of one step of the wall, in the DFT code, with starts or steps proposed by the learned potential PET-MAD, 3 runs (216 atoms): 1,145 to 1,562 s each on 16 vCPUs (AMD EPYC).", "r²SCAN+rVV10 single points, with a search for lower electronic states (216 atoms): 1,538 s on 16 vCPUs (AMD EPYC).", "r²SCAN relaxation of the unit cell, with starts or steps proposed by the learned potential PET-MAD, and its Berry phases (4 atoms): 22 s on 8 vCPUs (AMD EPYC).", "r²SCAN single points, with a search for lower electronic states (216 atoms): 1,177 s on 16 vCPUs (AMD EPYC).", "PBEsol relaxation of the unit cell, with starts or steps proposed by the learned potential PET-MAD, and its Berry phases (4 atoms): 20 s on 8 vCPUs (AMD EPYC).", "PBEsol single points, with a search for lower electronic states (216 atoms): 240 s on 16 vCPUs (AMD EPYC).", "LDA relaxation of the unit cell, with starts or steps proposed by the learned potential PET-MAD, and its Berry phases (4 atoms): 17 s on 8 vCPUs (AMD EPYC).", "LDA single points, with a search for lower electronic states (216 atoms): 214 s on 16 vCPUs (AMD EPYC).", "HSE06 relaxation of the unit cell, with starts or steps proposed by the learned potential PET-MAD (4 atoms): 19 s on 8 vCPUs (AMD EPYC).", "HSE06 single points, with a search for lower electronic states (216 atoms): 134 s on one H200."]}